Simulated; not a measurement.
{"formula": "SrTe", "space_group": "Fm-3m", "property": "the elastic constants, and the bulk, shear and Young's moduli", "method": {"name": "small strains, starting from the crystal as relaxed in r²SCAN+D3", "program": "our DFT code", "run_in": "r²SCAN+D3", "as_run": ["Our DFT code strained the relaxed crystal, in r²SCAN+D3."], "in_general": "The cell is strained slightly along each independent direction, its atoms are relaxed, and the elastic constants are read from the stresses, in the ground state's own method and magnetic order. The moduli are Hill's means for a dense polycrystal at 0 K. They say how a perfect crystal gives at first, and nothing of when it yields or breaks. Our DFT code, VASP or ABINIT gives the forces and stresses, and our own scripts fit the constants to them. Outside our DFT code they also relax the atoms, and they correct VASP's stress for its cutoff."}, "notes": ["Our DFT code strained the relaxed crystal, in r²SCAN+D3."], "values": {"bulk_modulus_in_GPa": 37, "shear_modulus_in_GPa": 23, "Young's_modulus_in_GPa": 58}, "structure": {"cell": {"a": 6.662}, "sites": [["Sr", "4a", 0, 0, 0], ["Te", "4b", 0.5, 0.5, 0.5]], "relaxed_in": "r²SCAN+D3", "starting_structure": "a calculated one from the Materials Project"}, "notes_on_the_results": {"notes": ["Elastic constants in GPa (atoms relaxed under strains of about 1%): C₁₁ = 88.8, C₁₂ = 10.5, C₄₄ = 16.4.", "A polycrystal, by Hill's mean: bulk modulus 36.6 GPa, shear modulus 23.4 GPa, Young's modulus 57.9 GPa, Poisson's ratio 0.24."]}, "run_times": {"this_calculation": ["Our DFT code, r²SCAN+D3 relaxation in a fixed cell for the elastic constants, 2 runs (2 atoms, 6×6×6 k-mesh, 1 step): 5 s each on 4 vCPUs (Intel Xeon)."]}}